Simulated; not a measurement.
{"formula": "Y6CO5", "space_group": "C2/m", "property": "band gap", "method": {"name": "HSE06, without phonons or spin–orbit coupling", "program": "dft", "known_error": "In our tests HSE06 closed several narrow gaps, of up to 0.3 eV, and an optical one of 0.75 eV. A zero can also be false where the real crystal has a lower symmetry."}, "notes": ["The calculation keeps the crystal's symmetry, so it could miss a gap that needs orbitals or charges to order, or atoms to pair."], "values": {"band_gap_eV": 0.0}, "structure": {"cell": {"a": 5.931, "b": 10.283, "c": 5.945, "beta": 109.42}, "sites": [["Y", "4i", 0.2473, 0, 0.7542], ["Y", "8j", 0.2464, 0.1643, 0.2463], ["C", "2a", 0, 0, 0], ["O", "2d", 0, 0.5, 0.5], ["O", "4g", 0, 0.333, 0], ["O", "4h", 0, 0.1641, 0.5]], "relaxed_in": "r²SCAN", "starting_structure": "a calculated one from the Alexandria database"}, "ground_state": {"method": "r²SCAN", "program": "dft", "energy_above_hull_meV_per_atom": 83, "band_gap_eV": 0.0, "magnetic_order": "none"}, "run_times": {"this_property": ["HSE06 single point with band energies (12 atoms, 100 k-points, bands at 12 k-points): 26 s on 16 vCPUs (AMD EPYC)."]}}